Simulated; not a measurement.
{"formula": "SrCu2GaF8", "space_group": "P-1", "property": "Bader charges", "method": {"name": "r²SCAN+U (U = 3 eV on Cu), with Bader's analysis of the density", "program": "our DFT code", "known_error": "In our tests on over 100 crystals, our DFT code's and VASP's mean charges of an element differed by 0.01 e in the median, and by about 0.3 e at most, in perchlorates, where our DFT code's match a calculation with all the electrons."}, "notes": ["A Bader charge is not an oxidation state: in a salt it's usually smaller, and in an alloy it also counts how the atoms share the space.", "Our own script averages the atoms' charges, and gives any maximum of the density on a bond between two like atoms of a non-metal or metalloid to those atoms.", "Electrons between the atoms, as in an electride, count as an atom's unless the density has a maximum there.", "The remaining notes are on the crystal's structure and ground state.", "r²SCAN+U can choose the wrong magnetic order, or give one to a crystal that really has none."], "caution": "The crystal's structure or ground state is in some doubt; see the notes after the results.", "structure": {"cell": {"a": 4.659, "b": 5.006, "c": 6.959, "alpha": 81.23, "beta": 86.11, "gamma": 86.48}, "sites": [["Sr", "1a", 0, 0, 0], ["Cu", "2i", 0.4676, 0.4765, 0.2556], ["Ga", "1b", 0, 0, 0.5], ["F", "2i", 0.156, 0.7718, 0.7187], ["F", "2i", 0.1801, 0.793, 0.3137], ["F", "2i", 0.3052, 0.2348, 0.4781], ["F", "2i", 0.4008, 0.28, 0.9752]], "relaxed_in": "r²SCAN+U (U = 3 eV on Cu)", "starting_structure": "a calculated one from the Alexandria database"}, "values": {"mean_charges_e": {"Sr": 1.74, "Cu": 1.14, "Ga": 2.2, "F": -0.78}, "mean_basin_volumes_Å3": {"Sr": 17.1, "Cu": 11.9, "Ga": 6.5, "F": 14.1}}, "ground_state": {"method": "r²SCAN+U", "program": "our DFT code", "energy_above_hull_meV_per_atom": 111, "magnetic_order": "ferromagnetic", "kind_of_order_is_decided_in_this_method": false}, "notes_on_the_results": {"notes": ["The remaining notes are on the crystal's structure and ground state.", "The lowest calculated mixture of competing phases rests on the fitted energy of Cu, with which that metal's compounds are usually off by 0.1 eV for each of its atoms, and seldom by over 0.3. Alloys and other metal-rich compounds of Cu are left out in r²SCAN+U, and one of them might lower the mixture.", "The magnetic order is undecided, since the lowest states are too close to rank with confidence.", "The ground state's Fermi level lies about 0.2 eV above a gap of about 1.9 eV, with 1 electron between them for every 12 atoms, and about 0.2 eV below a gap of about 1.5 eV, with 1 hole between them for every 12 atoms.", "The crystal comes out as a metal with its U, which suits insulators: a U favours moments, and an order of charges or orbitals that would open a gap can be missed."]}, "run_times": {"this_property": ["Our DFT code, r²SCAN+U single point with Bader charges (12 atoms, 720 k-points, spin-polarised): 1.7 min on 16 vCPUs (AMD EPYC)."]}}